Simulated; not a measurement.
{"formula": "Co3GaGe2", "space_group": "P6/mmm", "property": "magnetic ground state among collinear orders", "method": {"name": "r²SCAN", "program": "dft", "known_error": "On metals of V to Ni other than oxides and halides in our tests, it told rightly whether a magnet has a net moment or is an antiferromagnet in 82 of 96, made strong magnets' net moments 14% too large on average, and gave moments to 13 of 22 that have no magnetic order. Its competing phases and elements may have used one too. Put on one zero, their energies agreed within 0.13 meV per atom in nine of ten, but about one magnetic run in fifty ended in another state."}, "notes": ["The moments are spins alone, and a site's is that within a sphere whose radius is about 0.4 of its atom's shortest bond.", "r²SCAN puts the magnetic metals Cr, Fe and Co too low in energy beside many of their compounds, so one that has been made can seem unstable, most of all where that element is among its competing phases.", "r²SCAN can give a metal moments that are too large, or that the real one lacks, and can choose the wrong order."], "caution": "Some of these results are doubtful; see the notes after them.", "structure": {"cell": {"a": 4.969, "c": 3.853}, "sites": [["Co", "3f", 0.5, 0, 0], ["Ga", "1a", 0, 0, 0], ["Ge", "2d", "1/3", "2/3", 0.5]], "relaxed_in": "r²SCAN", "starting_structure": "a calculated one, made by putting other elements into a structure from the Materials Project or the Crystallography Open Database and relaxing it with the learned potential PET-OMat"}, "values": {"magnetic_order": "antiferromagnetic", "kind_of_order_is_decided_in_this_method": true, "net_moment_μB_per_formula_unit": 0.0, "site_moments_μB": {"Co": [0.92, -0.92, 0.57, -0.57]}, "list_of_orders": [{"order": "the ground state's order (spins opposed in 2/3 of the Co–Co pairs at 2.48 Å, all at 3.83 Å and none at 4.95 Å)", "energy_meV_per_magnetic_atom": -14.3}, {"order": "parallel spins (0.6 μB on only 2/3 of the Co)", "energy_meV_per_magnetic_atom": -2.1}, {"order": "spins opposed in none of the Co–Co pairs at 2.48 Å, all at 3.83 Å and none at 4.95 Å (0.4 μB on Co)", "energy_meV_per_magnetic_atom": -0.2}, {"order": "parallel spins (0.4 μB on Co)", "energy_meV_per_magnetic_atom": 0}]}, "ground_state": {"method": "r²SCAN", "program": "dft", "energy_above_hull_meV_per_atom": 10}, "notes_on_the_results": {"notes": ["By their coarse meshes of k-points, the list's energies can be several meV off.", "Spins are opposed in 2/3 of the Co–Co pairs at 2.48 Å.", "This is the lowest state found from seven collinear starts. The list's distances and energies, per Co, are from rougher runs with fewer k-points, on the structure relaxed from parallel spins. With the two compared states relaxed and with the full k-points, this state lies 17.8 meV per Co below the state that is the list's zero. The list leaves out further states, from +11.6 up.", "In its magnetic order, a distortion strains the crystal by up to 1.2% and shifts atoms by up to 0.02 Å, which is averaged out in the structure that is given."]}}